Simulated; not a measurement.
{"formula": "Ta12Sn3As", "space_group": "Pmmm", "property": "electric field gradients and quadrupole couplings", "method": {"name": "r²SCAN", "program": "dft", "known_error": "In our tests on 74 crystals, 83 quadrupole couplings of various elements lay typically 10% from the measured ones, and within 25% four times in five, though small ones can be far off."}, "notes": ["The gradients are for atoms at rest. Vzz is the tensor's principal value of largest size. A coupling is the size of eQVzz/h, for the isotope's tabulated quadrupole moment Q (Stone, IAEA, INDC(NDS)-0833, 2021). A site's number counts its element's sites in the structure's order.", "Spin–orbit coupling is left out, which can move the gradients at and beside Ta and Sn. In our tests it moved some heavy elements' by next to nothing, and Bi's in Bi₂Se₃ by over half.", "The remaining notes are on the crystal's structure and ground state.", "r²SCAN puts grey tin, the reference for Sn, about 0.1 eV per atom too far below white tin, the metal (against the real difference in Mehl et al., arXiv:2010.07168). So a metal's formation energy can be about 0.1 eV too high for each Sn atom, as our fit to measured intermetallics also finds, with a wide scatter. That changes its energy above the hull only where elemental Sn is a competing phase."], "structure": {"cell": {"a": 5.256, "b": 5.251, "c": 10.511}, "sites": [["Ta", "2m", 0, 0.2492, 0], ["Ta", "2n", 0, 0.2522, 0.5], ["Ta", "2s", 0.5, 0, 0.1259], ["Ta", "2s", 0.5, 0, 0.3768], ["Ta", "4x", 0.2518, 0.5, 0.2569], ["Sn", "1f", 0.5, 0.5, 0], ["Sn", "2q", 0, 0, 0.2498], ["As", "1h", 0.5, 0.5, 0.5]], "relaxed_in": "r²SCAN", "starting_structure": "a calculated one, made by putting other elements into a structure from the Materials Project or the Crystallography Open Database and relaxing it with the learned potential PET-OMat"}, "values": {"sites": {"Ta1": {"Vzz_1e21_V_per_m2": 2.39, "asymmetry": 0.3, "isotope": "181Ta", "quadrupole_coupling_size_MHz": 183, "highest_NQR_line_MHz": 39.0}, "Ta2": {"Vzz_1e21_V_per_m2": 11.5, "asymmetry": 0.16, "isotope": "181Ta", "quadrupole_coupling_size_MHz": 882, "highest_NQR_line_MHz": 189}, "Ta3": {"Vzz_1e21_V_per_m2": -4.07, "asymmetry": 0.6, "isotope": "181Ta", "quadrupole_coupling_size_MHz": 312, "highest_NQR_line_MHz": 64.4}, "Ta4": {"Vzz_1e21_V_per_m2": 9.18, "asymmetry": 0.1, "isotope": "181Ta", "quadrupole_coupling_size_MHz": 703, "highest_NQR_line_MHz": 151}, "Ta5": {"Vzz_1e21_V_per_m2": 7.97, "asymmetry": 0.41, "isotope": "181Ta", "quadrupole_coupling_size_MHz": 611, "highest_NQR_line_MHz": 129}, "Sn1": {"Vzz_1e21_V_per_m2": 3.08, "asymmetry": 0.42}, "Sn2": {"Vzz_1e21_V_per_m2": 0.02}, "As": {"Vzz_1e21_V_per_m2": -2.05, "asymmetry": 0.16, "Vzz_axis": "along c", "isotope": "75As", "quadrupole_coupling_size_MHz": 15.4, "highest_NQR_line_MHz": 7.75}}}, "ground_state": {"method": "r²SCAN", "program": "dft", "energy_above_hull_meV_per_atom": 53, "magnetic_order": "none"}, "notes_on_the_results": {"notes": ["By Löwdin's projections, As's p orbital along the axis of Vzz holds 1.22 electrons, and the two across it 1.21 each on average. These counts move charge from anions to cations, so they compare only between sites with like neighbours, and to about 0.03 electron. In our tests an imbalance of under 0.2 electron followed the gradient poorly.", "At Ta1, Ta2, Ta3, Ta4, Ta5, Sn1 and Sn2, a coarser mesh of k-points may change the gradient by up to a quarter, or by 0.04 × 10²¹ V/m² where it is small.", "At Sn2 the asymmetry comes out as 0.60. Only Vzz is given as a value, and it shows only that the gradient is near zero, since in a metal so small a one may be mostly the k-mesh's noise."]}, "run_times": {"this_property": ["r²SCAN single point with electric field gradients, 2 runs (16 atoms): 15 s (648 k-points) and 16 s (294 k-points) on 16 vCPUs.", "r²SCAN single point (16 atoms, 294 k-points): 10 s on 16 vCPUs (AMD EPYC).", "Together these used 11 vCPU-minutes."]}}